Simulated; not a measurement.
{"formula": "VOF3", "space_group": "P2_1/c", "property": "quasiparticle band gap", "method": {"name": "G₀W₀ from r²SCAN with the DFT code's correction for the incomplete basis, without phonons or spin–orbit coupling", "program": "The DFT code, with the basis correction from", "known_error": "In our tests on 28 compounds of Ti, V or Cr, G₀W₀ from r²SCAN with the basis correction and the self-energy's diagonal alone missed 9 measured band gaps by 0.3 eV on average (by 6% in the median) and by 0.9 at worst, and was too wide in 7 and too narrow in 2. It lay from 0.27 eV below to 2.61 eV above the 19 measured optical gaps, which excitons can lower, and differed from them by 32% in the median. Spin–orbit coupling was included in 24 of those tests."}, "notes": ["Excitons absorb light below this gap: by some tens of meV in a covalent semiconductor, by up to several tenths of an eV in an oxide, and by 1 to 4 eV where molecular ions or separate groups, such as NO₂⁻ or VO₄³⁻, hold them.", "Coordinates of k are in the reciprocal axes of the conventional cell."], "structure": {"cell": {"a": 5.483, "b": 4.991, "c": 9.255, "beta": 91.19}, "sites": [["V", "4e", 0.1746, 0.0836, 0.3758], ["O", "4e", 0.3029, 0.1664, 0.9406], ["F", "4e", 0.0478, 0.2066, 0.2102], ["F", "4e", 0.1537, 0.6365, 0.0458], ["F", "4e", 0.4105, 0.6105, 0.8146]], "relaxed_in": "r²SCAN+rVV10", "starting_structure": "a measured one from the Crystallography Open Database"}, "values": {"band_gap_eV": 6.82, "gap_type": "indirect, but nearly direct", "valence_top_at": "zone-boundary point k = (0.5, 0.5, 0)", "conduction_bottom_at": "zone-boundary point k = (0.5, 0, 0)", "least_direct_gap_eV": 6.85, "least_direct_gap_at": "near k = (0.24, 0, −0.32)", "numerical_error_eV": 0.25, "quasiparticle_weight_at_valence_top": 0.75, "quasiparticle_weight_at_conduction_bottom": 0.76, "gap_between_the_same_states_in_r²SCAN_eV": 3.8, "gap_between_the_same_states_with_bare_exchange_eV": 17.7}, "ground_state": {"method": "r²SCAN+rVV10", "program": "dft", "energy_above_hull_meV_per_atom": 0, "band_gap_eV": 3.79, "magnetic_order": "none"}, "notes_on_the_results": {"notes": ["G₀W₀ starts from r²SCAN without rVV10, whose gap on this structure is 3.79 eV.", "Other k-points, in another valley or along a flat band, lie so near an edge in energy that whether the gap is direct is too close to tell. Taken at face value, the valence band is 0.02 eV lower at the zone-boundary point k = (0.5, 0.5, −0.5) than at the zone-boundary point k = (0.5, 0.5, 0), and the conduction band is about as high at a point near k = (0.33, 0, −0.33) as at the zone-boundary point k = (0.5, 0, 0).", "On 32 k-points, with the screening and the empty bands cut off at 100 eV, G₀W₀'s gap is an unconverged 7.14 eV between the final edge states. Extrapolating the mesh, from 8 and 32 points, changes that by 0.00 eV. The DFT code's own correction for the incomplete basis, taken from two further runs on that finer mesh, one without it and one with it and with the program's own choice of bands and screening cutoff, changes it by −0.31 eV. The numerical error is about ±0.25 eV, mostly from the basis. The basis's share of that error isn't measured for this crystal, but is taken as 40% of the correction, and at least 0.25 eV.", "The compact d levels of V converge very slowly with the basis in GW, so where they form a band edge, the gap rests on the DFT code's correction for that basis, and may be off by a few tenths of an eV. Its accuracy isn't established for V, where the error may be larger.", "As is usual, this G₀W₀ takes only the self-energy's diagonal, and linearises the quasiparticle equation. The weights Z are from the runs without the basis correction.", "The DFT code gives the quasiparticle levels and their correction for the basis, and our own scripts extrapolate them in k-points and interpolate them onto a denser mesh of k-points."]}, "run_times": {"this_property": ["G₀W₀@r²SCAN quasiparticle energies with their ground state (20 atoms, 8 k-points, 655 bands, 100 eV screening cutoff): 33 s on 4 vCPUs (AMD EPYC).", "G₀W₀@r²SCAN quasiparticle energies with their ground state (20 atoms, 32 k-points, 655 bands, 100 eV screening cutoff): 59 s on 16 vCPUs (AMD EPYC).", "r²SCAN+rVV10 single point with band energies (20 atoms, 36 k-points, bands at 8 k-points): 12 s on 4 vCPUs (AMD EPYC).", "G₀W₀@r²SCAN quasiparticle energies without the basis correction, with their ground state (20 atoms, 32 k-points, 655 bands, 100 eV screening cutoff): 3.4 min on 4 vCPUs (Intel Xeon).", "G₀W₀@r²SCAN quasiparticle energies with the basis correction, with their ground state (20 atoms, 32 k-points, 452 bands, 100 eV screening cutoff): 4.6 min on 4 vCPUs (Intel Xeon).", "Together these used 51 vCPU-minutes."]}}